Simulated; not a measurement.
{"property": "XPS core-level shifts at a defect", "host": "monoclinic HfO₂", "formula": "HfO2", "space_group": "P2_1/c", "defect": "F on a site of O next to In on a site of Hf", "symbol": "F_O–In_Hf(-2)", "charge": -2, "series": ["Core-level shifts of F in monoclinic HfO₂", "Core-level shifts of In in monoclinic HfO₂", "Core-level shifts of the host's atoms around a guest on a site of O next to In on a site of Hf in monoclinic HfO₂"], "method": "Every value is calculated by DFT, and not measured, in the plane-wave PAW program VASP 6.6.1. The cell has 144 sites, on a lattice from r²SCAN in our DFT code, with one mean-value k-point, a cutoff of 410 eV and the PAW files F, Hf_sv_GW, In_d and O. The start is the lowest state of this charge in an earlier search of many sites, shapes and spins, in r²SCAN and HSE06. Its relaxation is in the meta-GGA r²SCAN, as a closed shell. That state's bonds, charges and core levels are used to choose at most three atoms, within 5.5 Å of the defect. On that structure, r²SCAN, the screened hybrid HSE06 and the GGA PBEsol give each one's binding energy as the difference of two total energies (ΔSCF), without and with a whole core hole. Its electron leaves the cell, the valence electrons relax, and the atoms and the other core electrons are held. The hole has no spin, and there is no spin–orbit coupling. Such an energy holds a constant of the PAW file, so only its shift is given, from a reference in the same supercell. Our own code aligns each cell with the perfect one by its far atoms' core levels, and takes out the potential of a charged defect's images, as Kumagai and Oba's point charges (Phys. Rev. B 89, 195205) in the crystal's calculated static permittivity. Bader charges are from critic2, with the smooth valence density summed in the whole density's basins, so they can differ from all-electron ones. The warm-ups start from neutral atoms' density, which in a charged cell draws a harmless warning from VASP's mixer (BRMIX).", "definitions": "A positive shift is to a higher binding energy. It's that between two peaks of one sample, with one Fermi level, in the limit of few defects. A defect that moves the Fermi level also moves all the peaks together, which isn't counted. A charged defect's own potential is counted, with no screening by free carriers or by a nearby defect of the other sign. The initial-state part is from the Kohn–Sham core level in the ground state, and the screening part is the rest, which is negative where the electrons screen the hole better than at the reference. The final state is the one that an SCF with a closed shell reached, and there are no satellites, widths or intensities. Few atoms lie beside a dilute defect, so a shift doesn't show that its peak could be seen. A small v is a vacancy.", "lab_check": "This method missed its lab check, whose mark was a mean miss of 25%. On 36 shifts of a host's atom with one or two known bonds changed, r²SCAN's mean miss was 0.63 eV, or 56% of the measured shifts' mean size (59% in HSE06 and 52% in PBEsol). Of the 34 that were measured at 0.3 eV or more, it gave 33 the right sign and 1 almost no shift, but it gave the smaller shift of Si–H in silicon the wrong sign. All are lines of O, C, Si, Ge or As, so no metal's line was checked, and none was measured at a lone defect in a bulk crystal. They are of the same bond at a surface, at an interface or in a film, where its strain, screening and charge differ. Our shift was too large in 13 of the 14 where our defect was charged (mostly O–H), and too small in 15 of the 22 where it was neutral. On 6 shifts between two forms of a guest, mostly in heavily doped or implanted samples, r²SCAN's mean miss was 2.55 eV (89%), with every sign right. Most of that miss is from two shifts in SiO₂ between forms of opposite charge, which it made about 2.5 times too large.", "known_error": "In our tests in r²SCAN, a cell about twice as large moved 35 shifts at 16 charged defects by a mean 0.02 eV (1.5% of their mean size) and at most 0.08, and 12 shifts at 6 neutral ones by a mean 0.04 eV (6%) and at most 0.15, at a deep defect in silicon. A cutoff of 600 eV with harder PAW files for the light elements moved 20 shifts by a mean 0.01 eV (0.7%). Like atoms' core levels in the perfect cells differ by up to 0.04 eV, and mostly by under 0.01, so a shift of under 0.1 eV means little. Searching 61 defects again, with three times the random moves, found a lower state at 7 of their 183 stable charges (4%).", "notes": ["In our tests on a few gas molecules, this PAW file for Hf, with its frozen core, made Hf 4f shifts from the HfO₂ molecule's line about 0.3 eV (19%) larger than all-electron ΔSCF's in PySCF."], "lines": [{"line": "F 1s", "atom": "F1", "which": "the defect's own F", "neighbours_in_r²SCAN": "3 Hf at 2.09 to 2.51 Å and 5 O at 2.25 to 2.54 Å", "Bader_charge_in_r²SCAN_e": -0.82, "against": "the line of F_O(+1) in the same crystal", "shift_eV": {"r²SCAN": -2.36, "HSE06": -2.43, "PBEsol": -2.22}, "agreement_between_methods": "The three methods agree on the sign. They span 0.21 eV, or 9% of their mean size.", "parts_in_r²SCAN_eV": {"initial_state": -2.03, "screening": -0.33}, "alignment_and_images_included_in_r²SCAN_eV": -0.52, "reference_sites_in_r²SCAN": [{"neighbours": "3 Hf at 2.15 to 2.28 Å and 6 O at 2.48 to 2.77 Å", "Bader_charge_e": -0.79}]}, {"line": "In 3d", "atom": "In2", "which": "the defect's own In", "neighbours_in_r²SCAN": "4 O at 2.13 to 2.70 Å", "Bader_charge_in_r²SCAN_e": 0.96, "against": "the line of In_Hf(-1) in the same crystal", "shift_eV": {"r²SCAN": -0.55, "HSE06": -0.55, "PBEsol": -0.53}, "agreement_between_methods": "The three methods agree on the sign. They span 0.02 eV, or 4% of their mean size.", "parts_in_r²SCAN_eV": {"initial_state": -0.08, "screening": -0.47}, "alignment_and_images_included_in_r²SCAN_eV": -0.15, "reference_sites_in_r²SCAN": [{"neighbours": "7 O at 2.10 to 2.39 Å", "Bader_charge_e": 2.01}]}, {"line": "Hf 4f", "atom": "Hf5", "which": "the Hf whose bonds the defect changes most, or one of several such, which is on or near a site of its own, 2.2 Å from the nearest part of the defect", "neighbours_in_r²SCAN": "6 O at 2.00 to 2.33 Å and 1 F at 2.33 Å", "Bader_charge_in_r²SCAN_e": 2.57, "against": "the line of Hf in the perfect crystal", "shift_eV": {"r²SCAN": -0.54, "HSE06": -0.53, "PBEsol": -0.49}, "agreement_between_methods": "The three methods agree on the sign. They span 0.05 eV, or 10% of their mean size.", "parts_in_r²SCAN_eV": {"initial_state": -0.22, "screening": -0.32}, "alignment_and_images_included_in_r²SCAN_eV": -0.32, "reference_sites_in_r²SCAN": [{"neighbours": "7 O at 2.04 to 2.25 Å", "Bader_charge_e": 2.65}]}], "structure_in_r²SCAN": {"shape": "One F lies between the sites, with 3 Hf at 2.09 to 2.51 Å and 5 O at 2.25 to 2.54 Å. One In lies 0.81 Å from a 7-fold site of Hf, with 4 O at 2.13 to 2.70 Å. A 3-fold site of O is empty, 1.69 Å from the F and 1.36 Å from the In. Those two atoms are 2.78 Å apart. The empty site of O is of kind 2 of 2, which has 3 Hf at 2.04 to 2.14 Å in the perfect crystal.", "largest_force_eV_per_Å": 0.03, "triplet_above_the_closed_shell_at_this_structure_and_k_point_eV": 2.48, "nearest_and_most_shifted_atoms": {"columns": "atom, x, y and z (Å from the defect's middle), Bader charge (e), and initial-state shift (eV; F 1s, Hf 4f, In 3d and O 1s) from its own site in the perfect crystal, or for one of the defect's own atoms from its reference", "rows": ["F1 -0.315 -1.162 -0.830 -0.82 -2.03", "In2 0.662 0.963 0.664 +0.96 -0.08", "Hf3 -1.494 -1.370 0.884 +2.56 -0.13", "O4 0.252 2.991 1.163 -1.27 -0.69", "Hf5 -1.033 0.826 -1.810 +2.57 -0.22", "O6 2.052 -0.257 1.936 -1.33 -0.48", "O7 0.295 -0.343 -2.831 -1.26 -0.65", "O8 0.574 1.959 -1.472 -1.26 -0.66", "O9 -2.614 -0.234 -0.734 -1.37 -0.29", "O10 0.205 -2.461 1.227 -1.29 -0.30", "O11 0.702 -3.345 -1.499 -1.29 -0.42", "Hf12 1.728 -1.703 -2.179 +2.66 -0.20", "O13 -2.219 -2.821 -0.523 -1.34 -0.36", "O14 2.505 -0.354 -0.799 -1.32 -0.73", "O15 2.571 2.389 2.181 -1.33 -0.85", "O16 -0.788 -0.731 2.818 -1.32 -0.28", "O17 3.080 2.464 -0.651 -1.32 -1.05", "O18 2.953 -2.830 -0.496 -1.35 -0.50", "Hf19 1.812 3.376 -2.127 +2.63 -0.52"]}, "references": {"F_O(+1)": "One F lies on a 3-fold site of O, with 3 Hf at 2.15 to 2.28 Å and 6 O at 2.48 to 2.77 Å. The site of O that holds F is of kind 2 of 2, which has 3 Hf at 2.04 to 2.14 Å in the perfect crystal.", "In_Hf(-1)": "One In lies on a 7-fold site of Hf, with 7 O at 2.10 to 2.39 Å."}, "primitive_cell_Å": ["5.1136 0.0000 -0.0068", "0.0000 5.1816 0.0000", "-0.8647 0.0000 5.2237"], "supercell_matrix": [[-1, 2, -1], [1, 2, 1], [2, -1, -1]], "nearest_image_Å": 12.4}, "run_times": ["r²SCAN relaxation in VASP, with core levels and a triplet's single point, 2 runs (144 atoms): 991 to 1,942 s each on 16 vCPUs (AMD EPYC).", "r²SCAN relaxation of the perfect cell in VASP, with core levels and Bader charges (144 atoms): 341 s on 16 vCPUs (AMD EPYC).", "r²SCAN relaxation in VASP, with core levels, a triplet's single point and Bader charges (144 atoms): 707 s on 16 vCPUs (AMD EPYC).", "r²SCAN single point in VASP, and its Bader charges in critic2, 4 runs (144 atoms): 274 to 371 s each on 16 vCPUs (AMD EPYC).", "r²SCAN single points without a core hole and with each, in VASP, from a semilocal warm-up, 5 runs (144 atoms): 580 to 1,082 s each on 16 vCPUs (AMD EPYC, Intel Xeon).", "HSE06 single point without a core hole, in VASP, from a semilocal warm-up, 4 runs (144 atoms): 1,096 to 1,950 s each on 16 vCPUs (AMD EPYC, Intel Xeon).", "HSE06 single point with a core hole, in VASP, from a semilocal warm-up, 8 runs (144 atoms): 1,254 to 2,019 s each on 16 vCPUs (AMD EPYC, Intel Xeon).", "PBEsol single points without a core hole and with each, in VASP, from a semilocal warm-up, 5 runs (144 atoms): 286 to 581 s each on 16 vCPUs (AMD EPYC, Intel Xeon).", "PBEsol single point without a core hole, in VASP, from a semilocal warm-up (144 atoms): 222 s on 16 vCPUs (AMD EPYC)."]}